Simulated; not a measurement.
{"material": "amorphous SiO₂/largely crystalline HfO₂ with an oxide layer of 75% Ra and 25% Y", "family": "dipole layers between amorphous silica and largely crystalline hafnia", "design": {"dopant": "Ra", "codopant": "Y", "share": 25}, "added_cations_1e14_per_cm2": {"Ra": 5.44, "Y": 1.81}, "method": "Learned potentials made this structure. NEP89 quenched the two films, and PET-MAD relaxed them, and then, with every mass set to 25 u, melted the middle of the stack at 5000 K, held it at 3200 K for 4.5 ps, cooled it to 1400 K in 9 ps and then to 100 K, and relaxed it. r²SCAN at 500 eV (PAW, Γ point, dipole correction) then relaxed it for up to 12 steps, towards 0.12 eV/Å. Atoms tagged 0 stayed where the potentials put them, and those tagged 2 moved as one body. The undoped stacks' and crystalline oxides' values were calculated beforehand in the DFT code, with the same PAW files. A threshold shift is the vacuum step of a blank, which is the same stack with a layer of HfO₂, less this stack's.", "check_against_measurements": "This method missed its check: for six elements, differences between mean shifts were 0.32 V off, where 0.25 was allowed and predicting no change gives 0.44. That supports a large change's direction, and not its size. The other quantities are unchecked. No measured shift was compared for Ra. Measured with Y alone, in other stacks: −0.14 V for 0.1 nm of its oxide, and −0.22 V for 0.7 nm (Zheng et al., IEEE Transactions on Electron Devices, 2022).", "limits": "There is no silicon channel, gate metal or fixed charge, and the layer was put at the interface by hand. The potentials have no explicit long-range electrostatics. PET-MAD's energies favour large dipoles more than r²SCAN's do, so it probably exaggerates differences between layers. The slab's free faces can set its gap. The melt's height is fixed by an assumed volume for each oxide, which the added thickness mostly repeats.", "note": "This is one small glass. Its step scatters from glass to glass by 0.6 to 1.2 V, depending on the layer, so only the mean of many is a prediction. A state's shares are as the DFT code divides it among the atoms, and another division would give other shares.", "zero_of_the_shifts": "The blank only adds HfO₂ to HfO₂, which should shift nothing, yet its vacuum step lies 0.26 ± 0.05 V from that of the stack with no layer, for an unknown cause. So the zero of these shifts is unsure by about that much, and those from the blank were mostly more negative than the measured ones.", "threshold_shift_of_all_cells_V": {"mean": -0.952, "standard_error": 0.089, "cells": 128, "mean_from_the_stack_with_no_layer": -0.687}, "r2SCAN": {"vacuum_step_hafnia_less_silica_eV": -1.105, "slab_gap_eV": 4.12, "highest_filled_state_shares": {"O": 0.95, "Si": 0.0, "Hf": 0.05, "Ra": 0.0, "Y": 0.0}, "lowest_empty_state_shares": {"O": 0.53, "Si": 0.0, "Hf": 0.41, "Ra": 0.06, "Y": 0.01}, "threshold_shift_V": 0.154, "largest_force_left_eV_per_angstrom": 0.096, "dopants": {"Ra": {"effective_coordination_number": 6.82, "oxygen_bond_angstrom": 2.857, "share_of_its_oxygens_on_Si": 0.38, "share_of_its_oxygens_on_Hf": 0.7}, "Y": {"effective_coordination_number": 5.03, "oxygen_bond_angstrom": 2.262, "share_of_its_oxygens_on_Si": 0.5, "share_of_its_oxygens_on_Hf": 0.5}}, "Si_O_Si_bridges": 43, "oxygens_on_one_Si": 10, "O_O_bonds": 0}, "structure_from_the_learned_potentials": {"cell_angstrom": [10.5, 10.5, 30.0], "elements": "O O O O Si O O Si O O O Si O O Si O O Si O O O O O O O O O O Si O Si O Si O O Si O Si O O O O Si O Si O O Si O O Si Si Si O O Si O O O O O Si Si O Si Si O Si Si Si O O O O O O O O O O Hf Hf Hf Hf Hf O Hf O O Hf Hf O O O O O O O O Hf O O O Hf Hf O Hf O O Hf Hf O Hf O O Hf O O O O O O Hf O O Hf Hf Hf O O Hf Hf Hf O Hf O O O O O O O O O O O O Ra Ra O Ra O Y Ra O Y O O Ra Ra O", "tags": "01000010101100001000110010110110011101110110101010101000111111100011011021212121222121112212122222112212122111122221211112211211211122221111122111111111111111111", "positions_angstrom": [[1.927, 1.31, 7.731], [3.501, 6.177, 10.812], [3.949, 4.829, 5.96], [0.362, 1.265, 5.61], [1.901, 1.433, 6.098], [4.692, 8.739, 5.476], [6.64, 4.989, 10.394], [2.369, 4.428, 6.09], [1.343, 1.841, 12.476], [0.579, 6.617, 7.534], [4.499, 5.183, 15.896], [2.691, 5.299, 11.873], [9.398, 4.539, 7.311], [5.057, 4.369, 8.161], [8.849, 8.543, 6.156], [2.846, 0.21, 5.584], [0.244, 9.441, 11.885], [0.757, 1.27, 8.848], [10.086, 7.746, 5.435], [2.122, 8.178, 5.955], [8.34, 9.43, 12.927], [8.958, 5.89, 11.668], [7.41, 8.107, 5.523], [7.438, 3.297, 8.536], [5.537, 0.825, 12.11], [5.612, 6.641, 6.77], [2.42, 8.539, 10.676], [10.437, 7.905, 9.811], [5.364, 5.053, 6.73], [1.091, 5.726, 11.97], [2.134, 2.335, 11.11], [6.166, 9.104, 7.594], [8.04, 3.655, 7.059], [3.292, 5.416, 13.349], [0.028, 5.025, 9.639], [8.901, 8.272, 9.348], [9.86, 1.13, 8.043], [0.928, 9.016, 10.452], [2.746, 3.779, 11.348], [10.07, 3.637, 11.906], [2.357, 2.89, 5.537], [8.663, 9.676, 10.21], [7.429, 6.238, 11.104], [6.804, 4.389, 6.249], [10.238, 2.244, 12.722], [1.598, 4.3, 7.546], [4.279, 8.177, 12.419], [5.981, 8.136, 6.286], [5.219, 0.113, 9.499], [1.528, 5.65, 5.335], [4.982, 1.205, 10.664], [9.491, 1.085, 6.456], [6.128, 3.867, 9.322], [8.904, 10.156, 6.004], [3.611, 9.394, 7.782], [0.962, 7.053, 6.017], [3.315, 1.279, 10.862], [0.95, 10.358, 9.592], [7.774, 7.255, 9.877], [1.018, 2.414, 9.938], [9.908, 2.434, 14.258], [9.203, 10.019, 11.724], [3.823, 7.765, 10.951], [8.875, 8.168, 7.73], [4.966, 9.235, 8.673], [0.256, 5.11, 8.049], [4.852, 8.037, 9.736], [10.275, 5.087, 11.221], [3.306, 9.262, 6.183], [4.478, 5.893, 17.373], [5.45, 2.672, 10.16], [8.444, 2.309, 6.236], [2.575, 6.604, 24.602], [4.314, 4.609, 18.383], [2.571, 1.355, 24.605], [6.938, 3.54, 16.434], [6.073, 9.044, 24.661], [7.113, 9.286, 15.561], [4.32, 1.394, 22.651], [7.123, 7.928, 19.837], [9.573, 5.233, 23.131], [4.323, 2.648, 24.235], [0.824, 7.896, 24.233], [2.74, 1.462, 17.761], [7.822, 7.897, 24.233], [1.166, 8.67, 17.793], [1.237, 1.802, 20.636], [1.913, 8.02, 20.469], [7.822, 1.397, 22.65], [0.823, 2.646, 24.234], [0.811, 9.43, 19.709], [2.574, 9.045, 24.665], [4.734, 2.115, 14.835], [0.824, 4.118, 22.845], [0.819, 1.396, 22.649], [2.573, 3.796, 24.663], [9.572, 6.601, 24.603], [7.82, 6.647, 22.648], [7.031, 6.314, 15.047], [4.996, 3.196, 16.348], [6.071, 6.604, 24.603], [9.573, 3.792, 24.656], [1.014, 0.834, 18.797], [2.575, 10.483, 23.136], [3.122, 8.712, 16.828], [6.073, 1.355, 24.605], [6.073, 5.233, 23.132], [10.417, 7.373, 15.393], [9.523, 5.426, 21.042], [7.887, 9.698, 20.328], [2.269, 4.38, 18.995], [7.822, 9.37, 22.845], [6.073, 10.484, 23.135], [9.574, 9.041, 24.656], [6.074, 3.795, 24.66], [7.565, 5.489, 16.786], [4.321, 6.645, 22.646], [9.768, 0.018, 20.816], [2.192, 3.232, 17.127], [8.337, 7.471, 17.276], [7.784, 4.882, 18.792], [4.323, 4.118, 22.846], [4.322, 7.895, 24.233], [6.208, 10.42, 20.981], [3.827, 8.135, 15.149], [7.823, 2.648, 24.234], [6.732, 8.796, 17.405], [7.73, 6.07, 20.36], [4.323, 9.368, 22.846], [2.404, 5.267, 20.812], [10.295, 7.14, 17.336], [0.696, 6.458, 20.546], [9.574, 10.483, 23.133], [0.827, 9.369, 22.846], [2.573, 5.233, 23.133], [7.822, 4.12, 22.844], [2.258, 0.053, 20.919], [7.714, 10.243, 18.446], [2.918, 2.528, 19.781], [9.884, 7.917, 19.692], [0.854, 5.815, 18.572], [9.573, 1.351, 24.606], [0.822, 6.644, 22.648], [2.639, 0.124, 16.347], [6.699, 6.781, 12.41], [9.287, 1.146, 11.954], [0.522, 3.38, 19.658], [4.454, 7.934, 20.406], [3.381, 10.482, 13.564], [6.089, 5.295, 21.021], [9.251, 2.672, 17.913], [3.177, 6.782, 17.657], [8.407, 7.836, 14.405], [1.14, 4.72, 14.909], [9.532, 5.152, 16.653], [5.024, 6.682, 13.918], [4.772, 9.2, 17.813], [4.686, 1.839, 17.786], [5.498, 2.602, 20.363], [7.171, 1.17, 14.076], [5.881, 6.691, 17.586]]}, "structure_after_r2SCAN": {"cell_angstrom": [10.5, 10.5, 30.0], "elements": "O O O O Si O O Si O O O Si O O Si O O Si O O O O O O O O O O Si O Si O Si O O Si O Si O O O O Si O Si O O Si O O Si Si Si O O Si O O O O O Si Si O Si Si O Si Si Si O O O O O O O O O O Hf Hf Hf Hf Hf O Hf O O Hf Hf O O O O O O O O Hf O O O Hf Hf O Hf O O Hf Hf O Hf O O Hf O O O O O O Hf O O Hf Hf Hf O O Hf Hf Hf O Hf O O O O O O O O O O O O Ra Ra O Ra O Y Ra O Y O O Ra Ra O", "tags": "01000010101100001000110010110110011101110110101010101000111111100011011021212121222121112212122222112212122111122221211112211211211122221111122111111111111111111", "positions_angstrom": [[1.927, 1.31, 7.731], [3.318, 6.15, 10.624], [3.949, 4.829, 5.96], [0.362, 1.265, 5.61], [1.901, 1.433, 6.098], [4.692, 8.739, 5.476], [6.579, 4.941, 10.418], [2.369, 4.428, 6.09], [1.295, 1.865, 12.471], [0.579, 6.617, 7.534], [4.066, 4.681, 15.723], [2.648, 5.2, 11.727], [9.398, 4.539, 7.311], [5.057, 4.369, 8.161], [8.849, 8.543, 6.156], [2.846, 0.21, 5.584], [0.292, 9.388, 11.87], [0.757, 1.27, 8.848], [10.086, 7.746, 5.435], [2.122, 8.178, 5.955], [8.416, 9.233, 13.005], [8.92, 5.822, 11.659], [7.41, 8.107, 5.523], [7.438, 3.297, 8.536], [5.443, 0.713, 12.051], [5.612, 6.641, 6.77], [2.448, 8.586, 10.607], [10.455, 7.863, 9.789], [5.364, 5.053, 6.73], [1.037, 5.53, 11.961], [2.09, 2.283, 11.088], [6.166, 9.104, 7.594], [8.04, 3.655, 7.059], [3.317, 5.258, 13.159], [-0.018, 4.973, 9.628], [8.906, 8.212, 9.352], [9.86, 1.13, 8.043], [0.932, 8.999, 10.41], [2.764, 3.712, 11.147], [9.901, 3.517, 11.889], [2.357, 2.89, 5.537], [8.643, 9.557, 10.284], [7.404, 6.19, 11.073], [6.804, 4.389, 6.249], [10.163, 2.154, 12.741], [1.598, 4.3, 7.546], [4.252, 8.008, 12.327], [5.981, 8.136, 6.286], [5.207, 0.108, 9.464], [1.528, 5.65, 5.335], [4.905, 1.167, 10.642], [9.491, 1.085, 6.456], [6.104, 3.825, 9.323], [8.904, 10.156, 6.004], [3.611, 9.394, 7.782], [0.962, 7.053, 6.017], [3.236, 1.204, 10.806], [0.917, 10.337, 9.553], [7.797, 7.136, 9.804], [0.936, 2.393, 9.951], [9.872, 2.301, 14.293], [9.217, 9.883, 11.796], [3.779, 7.689, 10.853], [8.875, 8.168, 7.73], [4.966, 9.235, 8.673], [0.256, 5.11, 8.049], [4.85, 7.99, 9.679], [10.2, 4.954, 11.215], [3.306, 9.262, 6.183], [4.047, 5.426, 17.181], [5.406, 2.625, 10.131], [8.444, 2.309, 6.236], [2.094, 6.134, 24.397], [3.89, 4.173, 18.226], [2.09, 0.885, 24.4], [6.638, 3.049, 16.208], [5.592, 8.574, 24.455], [6.488, 8.666, 15.273], [3.839, 0.924, 22.445], [6.655, 7.456, 19.588], [9.093, 4.763, 22.925], [3.842, 2.178, 24.029], [0.343, 7.426, 24.027], [2.368, 1.006, 17.646], [7.341, 7.427, 24.027], [0.744, 8.251, 17.641], [0.743, 1.356, 20.418], [1.43, 7.559, 20.321], [7.341, 0.927, 22.444], [0.342, 2.176, 24.028], [0.346, 8.971, 19.547], [2.093, 8.575, 24.459], [4.428, 1.661, 14.745], [0.344, 3.648, 22.639], [0.338, 0.926, 22.443], [2.093, 3.326, 24.457], [9.091, 6.131, 24.397], [7.34, 6.177, 22.442], [6.774, 5.774, 14.811], [4.687, 2.748, 16.23], [5.59, 6.134, 24.397], [9.092, 3.322, 24.45], [0.572, 0.371, 18.605], [2.095, 10.013, 22.93], [2.651, 8.3, 16.647], [5.592, 0.885, 24.4], [5.592, 4.763, 22.926], [10.145, 7.025, 15.26], [9.053, 4.976, 20.857], [7.409, 9.225, 20.07], [1.828, 3.896, 18.837], [7.342, 8.9, 22.639], [5.592, 10.014, 22.929], [9.093, 8.571, 24.45], [5.593, 3.325, 24.454], [7.24, 5.005, 16.585], [3.84, 6.175, 22.44], [9.275, -0.482, 20.634], [1.738, 2.74, 16.994], [7.93, 7.062, 17.013], [7.337, 4.464, 18.576], [3.842, 3.648, 22.64], [3.842, 7.425, 24.027], [5.753, 9.942, 20.768], [3.328, 7.754, 14.957], [7.343, 2.178, 24.028], [6.247, 8.295, 17.18], [7.271, 5.603, 20.143], [3.842, 8.898, 22.64], [1.919, 4.795, 20.652], [9.875, 6.705, 17.18], [0.235, 5.99, 20.342], [9.094, 10.013, 22.927], [0.346, 8.899, 22.641], [2.093, 4.763, 22.927], [7.342, 3.65, 22.638], [1.768, -0.405, 20.732], [7.252, 9.755, 18.189], [2.468, 2.056, 19.648], [9.424, 7.433, 19.457], [0.481, 5.374, 18.385], [9.093, 0.881, 24.4], [0.341, 6.174, 22.443], [2.21, -0.275, 16.184], [6.716, 6.807, 12.368], [9.24, 1.009, 12.019], [0.067, 2.918, 19.406], [3.991, 7.477, 20.191], [3.074, 10.195, 13.452], [5.637, 4.842, 20.828], [9.248, 2.171, 17.191], [2.756, 6.343, 17.405], [8.125, 7.413, 14.221], [1.168, 4.66, 14.807], [9.206, 4.783, 16.453], [4.873, 6.577, 13.884], [4.302, 8.755, 17.637], [4.301, 1.415, 17.669], [5.141, 2.187, 20.193], [6.951, 0.86, 14.018], [5.456, 6.236, 17.294]]}, "run_times": ["melt and quench of 2 cells with the learned potential PET-MAD, 64 runs (161 atoms): 4,298 to 8,013 s each on 4 vCPUs (AMD EPYC).", "r²SCAN relaxation, 128 runs (161 atoms): 317 to 2,439 s each on 16 vCPUs (AMD EPYC, Intel Xeon).", "HSE06 single point, 4 runs (161 atoms): 705 to 939 s each on 16 vCPUs (AMD EPYC, Intel Xeon)."]}